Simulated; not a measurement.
{"formula": "Ba2AlH7", "space_group": "C2/c", "property": "effective masses", "method": {"name": "r²SCAN without spin–orbit coupling or phonons, as the bare bands' conductivity masses, averaged over each edge's carriers at 300 K", "program": "The DFT code and BoltzTraP2 26.3.1", "known_error": "In our tests against HSE06 with spin–orbit coupling, r²SCAN's mean masses were 8% off for the electrons of 12 semiconductors and 13% off for the holes of nine, which were mostly too light."}, "notes": ["A carrier's mass is the harmonic mean over directions.", "The distance to the next band is the least at one k-point, among the states within 0.1 eV of the edge.", "Coordinates of k are in the reciprocal axes of the conventional cell.", "The remaining notes are on the crystal's structure and ground state.", "The gap in r²SCAN is typically 20 to 30% too narrow, by our tests."], "values": {"electron_mass_mₑ": 1.5, "electron_masses_by_direction_mₑ": {"at 11° from [101]": 0.83, "at 19° from [10−1]": 2.0, "along b": 2.9}, "electron_density_of_states_mass_mₑ": 2.6, "effective_density_of_conduction_states_at_300_K_per_cm3": 1.1e+20, "conduction_bottom_at": "near k = (0, 0.38, 0)", "distance_to_the_next_conduction_band_eV": 0.17, "hole_mass_mₑ": 1.8, "hole_masses_by_direction_mₑ": {"at 11° from c": 1.3, "along b": 1.4, "at 11° from the normal to the bc plane": 5.9}, "hole_density_of_states_mass_mₑ": 3.0, "effective_density_of_valence_states_at_300_K_per_cm3": 1.3e+20, "valence_top_at": "near k = (0.17, 0, −0.48)", "distance_to_the_next_valence_band_eV": 0.0}, "structure": {"cell": {"a": 14.207, "b": 10.218, "c": 8.542, "beta": 114.83}, "sites": [["Ba", "8f", 0.0935, 0.1646, 0.0181], ["Ba", "8f", 0.1435, 0.4247, 0.4779], ["Al", "8f", 0.1759, 0.1441, 0.7006], ["H", "8f", 0.0572, 0.3965, 0.1252], ["H", "8f", 0.082, 0.0437, 0.717], ["H", "8f", 0.1008, 0.1518, 0.478], ["H", "8f", 0.1019, 0.2791, 0.7213], ["H", "8f", 0.2347, 0.2534, 0.3261], ["H", "8f", 0.2414, 0.0049, 0.6845], ["H", "8f", 0.2512, 0.3558, 0.0787]], "relaxed_in": "r²SCAN", "starting_structure": "a measured one, of the deuterated compound, from the Crystallography Open Database"}, "ground_state": {"method": "r²SCAN", "program": "dft", "energy_above_hull_meV_per_atom": 0, "magnetic_order": "none"}, "run_times": {"this_property": ["r²SCAN single point with band energies, 6 runs (40 atoms, 24 k-points): from 8 s (bands at 2 k-points) to 34 s (bands at 320 k-points) on 16 vCPUs (AMD EPYC), summing to 2.2 min.", "BoltzTraP2, band interpolation and Boltzmann transport (40 atoms, 8 bands, 490 irreducible k-points): 4 s on 4 vCPUs (AMD EPYC).", "Together these used 35 vCPU-minutes."]}}